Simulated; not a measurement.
{"formula": "C15H10BrFO3S", "space_group": "P-1", "property": "relaxed structure and formation energy", "method": {"name": "r²SCAN+rVV10", "program": "dft", "known_error": "On molecular and organic crystals with hydrogen in our tests, none with a Hubbard U, it put 14 formation energies 0.1 eV per atom below their measured enthalpies, and made volumes 5% too small, on average. Its competing phases and elements may have used any of our builds. Put on one zero, their energies agreed within 0.13 meV per atom in nine of ten, but about one magnetic run in fifty ended in another state."}, "notes": ["The hull is built from a list of measured and predicted phases of these elements, in the same method. Most of those were relaxed by a learned potential and then loosely by DFT, which in a few left the potential's cell as it was.", "The formation energy leaves out zero-point energy, which matters with so much hydrogen.", "The cohesive energy is relative to free atoms, and not to free molecules.", "An organic compound can lie far above the hull and still keep, since its bonds change only over high barriers.", "The groups are judged by their atoms' distances, and leave out bonds to metals.", "A label such as C1 counts that element's sites, in the structure's order.", "The formation energy is relative to graphite, H₂ molecules, O₂ molecules, orthorhombic S₈, solid Br₂ and F₂ molecules.", "Our list of phases has no other structure of this formula, so none was compared.", "In a crystal of molecules, the gap in r²SCAN+rVV10 was typically 35 to 45% narrower than by G₀W₀ in our tests."], "structure": {"cell": {"a": 7.402, "b": 8.865, "c": 11.389, "alpha": 70.3, "beta": 78.04, "gamma": 68.85}, "sites": [["C", "2i", 0.0911, 0.3364, 0.394], ["C", "2i", 0.1178, 0.1794, 0.9345], ["C", "2i", 0.1177, 0.3842, 0.2641], ["C", "2i", 0.1245, 0.1313, 0.8291], ["C", "2i", 0.1966, 0.3644, 0.4672], ["C", "2i", 0.2193, 0.0577, 0.0311], ["C", "2i", 0.2326, 0.9673, 0.8248], ["C", "2i", 0.2574, 0.4633, 0.2051], ["C", "2i", 0.3275, 0.8927, 0.0282], ["C", "2i", 0.3319, 0.9278, 0.2157], ["C", "2i", 0.3314, 0.4477, 0.4075], ["C", "2i", 0.3444, 0.923, 0.3443], ["C", "2i", 0.3364, 0.8452, 0.9216], ["C", "2i", 0.3621, 0.4956, 0.2774], ["C", "2i", 0.4003, 0.811, 0.1497], ["H", "2i", 0.0363, 0.3055, 0.9409], ["H", "2i", 0.0313, 0.3585, 0.2119], ["H", "2i", 0.0439, 0.2208, 0.7515], ["H", "2i", 0.1729, 0.3242, 0.5683], ["H", "2i", 0.1976, 0.9551, 0.3924], ["H", "2i", 0.2853, 0.4981, 0.1038], ["H", "2i", 0.4096, 1.0163, 0.3431], ["H", "2i", 0.4125, 0.474, 0.4626], ["H", "2i", 0.4157, 0.7186, 0.9157], ["H", "2i", 0.4313, 0.7987, 0.3955], ["O", "2i", 0.2241, 0.0783, 0.1439], ["O", "2i", 0.3507, 0.4185, 0.6986], ["O", "2i", 0.365, 0.4563, 0.9038], ["S", "2i", 0.463, 0.4002, 0.7951], ["Br", "2i", 0.2328, 0.9064, 0.6796], ["F", "2i", 0.0433, 0.7404, 0.5478]], "relaxed_in": "r²SCAN+rVV10", "before_relaxation": {"source": "a measured one from the Crystallography Open Database", "space_group": "P-1", "cell": {"a": 7.452, "b": 9.231, "c": 11.457, "alpha": 70.65, "beta": 78.5, "gamma": 68.37}, "sites": [["C", "2i", 0.1038, 0.3423, 0.3792], ["C", "2i", 0.1241, 0.1687, 0.9361], ["C", "2i", 0.1316, 0.3895, 0.2522], ["C", "2i", 0.1363, 0.1268, 0.8291], ["C", "2i", 0.2, 0.3717, 0.4545], ["C", "2i", 0.2193, 0.0488, 0.033], ["C", "2i", 0.2413, 0.969, 0.8231], ["C", "2i", 0.2652, 0.4703, 0.197], ["C", "2i", 0.326, 0.8903, 0.029], ["C", "2i", 0.3258, 0.9183, 0.2183], ["C", "2i", 0.3298, 0.454, 0.4006], ["C", "2i", 0.3363, 0.9097, 0.3477], ["C", "2i", 0.3385, 0.8482, 0.9211], ["C", "2i", 0.3626, 0.5029, 0.272], ["C", "2i", 0.3946, 0.8085, 0.1508], ["H", "2i", 0.0532, 0.2754, 0.9423], ["H", "2i", 0.0613, 0.3676, 0.2031], ["H", "2i", 0.0731, 0.2057, 0.7593], ["H", "2i", 0.1773, 0.3358, 0.5423], ["H", "2i", 0.2064, 0.9278, 0.3917], ["H", "2i", 0.2897, 0.5029, 0.1092], ["H", "2i", 0.3872, 0.9933, 0.3484], ["H", "2i", 0.3966, 0.4774, 0.4509], ["H", "2i", 0.4103, 0.7417, 0.9148], ["H", "2i", 0.4223, 0.8022, 0.3891], ["O", "2i", 0.2201, 0.0661, 0.1477], ["O", "2i", 0.3581, 0.4137, 0.6981], ["O", "2i", 0.3671, 0.4484, 0.9028], ["S", "2i", 0.4668, 0.3956, 0.7954], ["Br", "2i", 0.2488, 0.9156, 0.6757], ["F", "2i", 0.0254, 0.738, 0.5661]]}}, "values": {"formation_energy_eV_per_atom": -0.203, "energy_above_hull_meV_per_atom": 278, "cohesive_energy_eV_per_atom": 5.14, "band_gap_eV": 3.42, "gap_is_direct": false, "least_direct_gap_eV": 3.45, "density_g_per_cm3": 1.88, "volume_Å3_per_atom": 10.53, "magnetic_order": "none", "covalent_groups_of_non_metals_per_formula_unit": {"C15H10BrFO3S": 1}, "dimensions_of_bonding": 0, "is_polar": false, "nearest_neighbours_Å": {"C–H": 1.08, "C–F": 1.34, "C–O": 1.36, "C–C": 1.37, "O–S": 1.44, "C–Br": 1.9}, "neighbours": {"C1": "1 F at 1.34 Å and 2 C at 1.38 and 1.39 Å", "C2, C3, C4, C5, C8, C11 and C13": "1 H at 1.08 Å and 2 C at 1.38 to 1.40 Å (C–C–C 117 to 120°)", "C6 and C10": "1 O at 1.36 to 1.37 Å and 2 C at 1.37 to 1.47 Å", "C7": "2 C at 1.39 and 1.40 Å (124° apart) and 1 Br at 1.90 Å", "C9": "3 C (2 at 1.40 and 1 at 1.44 Å)", "C12": "3 H at 1.09 Å and 1 C at 1.47 Å", "C14 and C15": "2 C at 1.37 to 1.44 Å (107 to 121° apart) and 1 S at 1.74 to 1.77 Å", "H1, H2, H3, H4, H5, H6, H7, H8, H9 and H10": "1 C at 1.08 to 1.09 Å", "O1": "2 C at 1.36 and 1.37 Å (108° apart)", "O2 and O3": "1 S at 1.44 to 1.45 Å", "S": "2 O at 1.44 and 1.45 Å (120° apart) and 2 C at 1.74 and 1.77 Å", "Br": "1 C at 1.90 Å", "F": "1 C at 1.34 Å"}, "lowest_mixture_of_other_formulas": [{"formula": "C", "share_of_atoms": 0.468}, {"formula": "(H3O)Br·2H2O", "space_group": "Cc", "share_of_atoms": 0.177, "formation_energy_eV_per_atom": -0.978, "structure_is_from": "the Materials Project"}, {"formula": "(H3O)F", "space_group": "Pnma", "share_of_atoms": 0.161, "formation_energy_eV_per_atom": -1.363, "structure_is_from": "the Materials Project"}, {"formula": "CH4", "space_group": "I-43m", "share_of_atoms": 0.081, "formation_energy_eV_per_atom": -0.258, "structure_is_from": "the Materials Project"}, {"formula": "(H3O)Br", "space_group": "R3m", "share_of_atoms": 0.081, "formation_energy_eV_per_atom": -0.827, "structure_is_from": "the Materials Project"}, {"formula": "S", "share_of_atoms": 0.032}], "energy_above_that_mixture_meV_per_atom": 278}, "measured": ["Measured at 174 K: a = 7.452 Å, b = 9.231 Å, c = 11.457 Å, α = 70.65°, β = 78.50° and γ = 68.37° (Choi et al., Acta Crystallographica E, 2010; COD 2227054). The relaxed volume is 5.2% smaller. In the measured cell, the relaxed fractional coordinates put every atom but H within 0.23 Å of its measured place, and every H within 0.30 Å. A measured place of H is often rough, above all where it was found with X-rays, which hardly see H and put it too near the atom that it is bonded to."], "notes_on_the_results": {"notes": ["DFT reaches this structure both by itself and after a learned potential has taken the relaxation's first steps. No distortion of lower symmetry was looked for, except any that an order of spins or orbitals brings, so the crystal may be unstable against one.", "Its volume ends 5% smaller than in the measured structure from which it began. The calculation leaves out thermal and zero-point expansion.", "The strongest bonds, judged by their lengths, form separate C₁₅H₁₀O₃SBrF groups, and the shortest contact between those is H–H at 1.94 Å. Between atoms other than H it is O–F at 3.15 Å.", "No moments survive from a start with parallel spins.", "The band gap is indirect, from the zone-boundary point k = (0.5, 0, 0) to the zone-boundary point k = (0.5, 0.5, 0). The least direct gap lies at the zone-boundary point k = (0.5, 0.5, 0). Here k is in the reciprocal axes of the conventional cell."]}, "run_times": {"relaxation_and_ground_state": ["The learned potential PET-MAD, first guess at the structure, which DFT may not use (62 atoms): 62 s on 4 vCPUs (AMD EPYC).", "r²SCAN+rVV10 single point, 2 runs (62 atoms, 18 k-points, spin-polarised): 21 to 33 s each on 16 vCPUs (Intel Xeon).", "r²SCAN+rVV10 relaxation, 3 runs (62 atoms): from 21 s (12 k-points, 14 steps) to 30 s (60 k-points, 2 steps) on 16 vCPUs, summing to 81 s.", "r²SCAN+rVV10 single point with band energies, 3 runs (62 atoms, 18 k-points): from 16 s (bands at 15 k-points) to 64 s (bands at 96 k-points) on 16 vCPUs (Intel Xeon), summing to 2.0 min.", "Together these used 73 vCPU-minutes."]}}